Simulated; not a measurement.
{"formula": "CsAgCo2Cl8", "space_group": "P1", "property": "refractive index and optical absorption", "method": {"name": "r²SCAN+U+rVV10 by independent particles, moved to HSE06's gap, without excitons, local fields, phonons or spin–orbit coupling", "program": "dft", "known_error": "We have no test on magnets, and in our tests on 54 other crystals with direct gaps over 1.2 eV, it missed the refractive index measured below the gap by 3% on average."}, "notes": ["HSE06 can hold up moments and open a false gap in a compound that is really a metal, as many with one d electron or a mixed valence are.", "The onsets share the error of HSE06's gap. In our tests on 44 magnetic insulators of 3d metals, HSE06 missed the measured gap, mostly an edge of absorption, by 0.7 eV on average, and was usually too wide.", "The remaining notes are on the crystal's structure and ground state.", "In our tests on five chlorides and bromides, the gap in r²SCAN with a U was up to 1.5 eV too narrow.", "r²SCAN+U+rVV10 can choose the wrong magnetic order, or give one to a crystal that really has none.", "With a U, an order of the d orbitals can distort a crystal far more than it really does."], "caution": "Some of these results are doubtful; see the notes after them.", "values": {"refractive_index_at_long_wavelengths": 2.21, "electronic_permittivity": 4.9, "refractive_index_at_589_nm": 0.86, "refractive_index_at_589_nm_by_polarisation": {"nearly perpendicular to the ab plane": 1.93, "at 22° from b": 0.39, "at 7° from a": 0.47}, "birefringence_at_long_wavelengths": 0.177, "birefringence_at_589_nm": 1.547, "abbe_number": null, "onset_of_direct_absorption_at_1_per_μm_eV": 1.71, "onset_above_band_gap_eV": 0.02, "onset_of_direct_absorption_at_10_per_μm_eV": 1.72, "direct_absorption_at_589_nm_per_μm": 35, "efficiency_of_an_ideal_solar_cell_0.5_μm_thick_by_direct_absorption_percent": 28.5}, "structure": {"cell": {"a": 6.291, "b": 6.339, "c": 9.688, "alpha": 90.51, "beta": 108.09, "gamma": 119.51}, "sites": [["Cs", "1a", 0, 0, 0], ["Ag", "1a", 0.9958, 0.5045, 0.5008], ["Co", "1a", 0.4894, 0.2489, 0.7423], ["Co", "1a", 0.5025, 0.7586, 0.2581], ["Cl", "1a", 0.1061, 0.2181, 0.67], ["Cl", "1a", 0.2122, 0.448, 0.3233], ["Cl", "1a", 0.3403, 0.6706, 0.0164], ["Cl", "1a", 0.4416, 0.8917, 0.6777], ["Cl", "1a", 0.543, 0.1085, 0.3335], ["Cl", "1a", 0.6573, 0.327, 0.9842], ["Cl", "1a", 0.7496, 0.5597, 0.6629], ["Cl", "1a", 0.8894, 0.8028, 0.3342]], "relaxed_in": "r²SCAN+U+rVV10 (U = 2.3 eV on Co)", "starting_structure": "a calculated one from the Alexandria database"}, "ground_state": {"method": "r²SCAN+U+rVV10", "program": "dft", "energy_above_hull_meV_per_atom": 105, "magnetic_order": "antiferromagnetic"}, "notes_on_the_results": {"notes": ["Every transition is moved up by 1.14 eV, which makes the least direct gap 1.71 eV, as in HSE06. That is also its band gap, to within 0.02 eV.", "The transition across r²SCAN+U+rVV10's least direct gap is weak: its Kane energy 2|p|²/m is 0.05 eV, as a mean over polarisations. No transition at that point up to 3.0 eV higher has a mean Kane energy of 1 eV. But absorption is strong just above that gap, so the transition across the least direct gap doesn't describe the edge.", "The polarisations' onsets lie close together: their spread, from where one reaches 1 per μm to where all do, is 0.02 eV.", "Up to 9 eV, the mean ε₂, smoothed by 0.1 eV, has 5 peaks, of which the lowest in energy and the most prominent are 7.9 at 1.9 eV, 3.1 at 2.8 eV, 1.9 at 3.9 eV and 1.2 at 7.1 eV.", "Light of 589 nm lies above the direct gap, so the index there is the real part of a complex one, which we haven't tested and which can change fast with the wavelength. The mean index doesn't rise from 656 nm to 486, where it is 2.85 and 2.08, so it has no Abbe number.", "The mean indices, the absorption, its onsets and the efficiency are from n and k averaged over the three principal polarisations, whose permittivities are the eigenvalues of the complex tensor. The electronic permittivity is the mean of those eigenvalues in the static limit, and so needn't be the mean index squared. At 589 nm the three polarisations have indices of 0.18, 0.41 and 2.01, and coefficients 4πk/λ of 21, 29 and 56 per μm. The principal polarisations aren't all linear here, so their indices differ from those of linear ones, which give the birefringence. Where the polarisations differ much, a real film or powder can be far from their mean, depending on its grains' size and orientation. For the first polarisation, ε₁ is negative, and a flat face would reflect 69% of the light, so the coefficient says how fast light dies away inside the crystal, and not how much of a beam is absorbed. Strong transitions at lower photon energies push at least one polarisation's ε₁ near or below zero there. Local fields and those transitions' lifetimes would move and weaken that resonance, so the values at this wavelength are only rough.", "Sunlight (AM1.5G) offers 22.7 mA/cm² above the band gap of 1.69 eV, of which a film 500 nm thick on a mirror, with no reflection at its front, absorbs 22.2. With only the radiative loss of a perfect absorber with that gap, a film's efficiency would be 28.5%. That is as uncertain as the absorption near the edge.", "The shift exceeds the gap that it corrects, so the strength of the absorption near the edge is uncertain. Where that absorption is strong, the index is uncertain too, even at long wavelengths. In a magnet one shift for all transitions is crude, and those within an ion's own shell, which colour many such crystals, are missing.", "The remaining notes are on the crystal's structure and ground state.", "The crystal's relaxation began in space group R-3 with 12 atoms in the primitive cell, and didn't keep that symmetry."]}, "run_times": {"this_property": ["HSE06 single point with band energies (24 atoms, 18 k-points, bands at 9 k-points, spin-polarised): 2.6 min on 32 vCPUs (Intel Xeon).", "r²SCAN+U+rVV10 single point with independent-particle optics (24 atoms, 72 k-points, 36-point k-mesh for the optics, 251 bands, k·p interpolation between the k-points, spin-polarised): 4.8 min on 16 vCPUs (Intel Xeon).", "r²SCAN+U+rVV10 single point with independent-particle optics (24 atoms, 72 k-points, 1 k-point for the optics, 57 empty bands, spin-polarised): 5.9 min on 16 vCPUs (Intel Xeon).", "Together these used 4.3 vCPU-hours."]}}